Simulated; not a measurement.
{"series": "Responses to fields and strains: ZrO2 with n Ba on cation sites and n anion vacancies, in a cell of 32 formula units, stress-free", "what_changes": "the number n", "about": "These values are gathered from the members' own records, and the series may have further members that aren't given here. A pair of members is compared in the methods that have both. The methods disagree on it if two put it in opposite orders, each by more than any stated margin, and it's otherwise too close to tell if one is within that margin. Signs are counted likewise. A percentage is null where the mean size is within the margin. Agreement between methods doesn't show that they're right.", "quantities": [{"quantity": "the polar phase's mean static permittivity", "methods_and_checks": ["DFT, for one domain at 0 K, from structures that the learned potential PET-MAD proposed. Each functional has its own relaxations. Against measurements, the static permittivity of stress-free cells in r²SCAN+rVV10 had errors of −31 to +145% (8 values) in HfO2 and its alloys and −11 to +27% (6 values) in ZrO2 and its alloys."], "members": [{"member": "n = 0 (Zr32O64)", "r²SCAN+rVV10": 25.0, "r²SCAN": 25.8, "PBEsol": 26.4, "LDA": 24.5, "HSE06": 24.8}, {"member": "n = 1 (Zr31BaO63)", "r²SCAN+rVV10": 25.3, "r²SCAN": 26.2, "PBEsol": 26.7, "LDA": 24.9, "HSE06": 25.3}, {"member": "n = 2 (Zr30Ba2O62)", "r²SCAN+rVV10": 25.9, "r²SCAN": 27.2, "PBEsol": 27.4, "LDA": 25.4, "HSE06": 27.2}, {"member": "n = 3 (Zr29Ba3O61)", "note": "In every method the polar cell lies 30 to 34% of the way from the pure phase to the tetragonal phase, so its piezoelectric constants can be far from an undistorted one's.", "r²SCAN+rVV10": 28.2, "r²SCAN": 29.1, "PBEsol": 29.6, "LDA": 28.7, "HSE06": 28.0}], "agreement": {"margin": 0.3, "all methods": {"on_each_member's_sign": {"agree": 4, "disagree": 0}, "on_each_pair's_order": {"agree": 5, "disagree": 0, "too_close_to_tell": 1}}, "r²SCAN against r²SCAN+rVV10": {"on_each_member's_sign": {"agree": 4, "disagree": 0}, "on_each_pair's_order": {"agree": 5, "disagree": 0, "too_close_to_tell": 1}, "mean_difference": 0.975, "mean_absolute_difference_as_percent_of_the_mean_size": 3.7, "mean_absolute_difference_in_changes_between_members_as_percent_of_their_mean_size": 14.7}, "PBEsol against r²SCAN+rVV10": {"on_each_member's_sign": {"agree": 4, "disagree": 0}, "on_each_pair's_order": {"agree": 5, "disagree": 0, "too_close_to_tell": 1}, "mean_difference": 1.42, "mean_absolute_difference_as_percent_of_the_mean_size": 5.5, "mean_absolute_difference_in_changes_between_members_as_percent_of_their_mean_size": 2.9}, "LDA against r²SCAN+rVV10": {"on_each_member's_sign": {"agree": 4, "disagree": 0}, "on_each_pair's_order": {"agree": 5, "disagree": 0, "too_close_to_tell": 1}, "mean_difference": -0.225, "mean_absolute_difference_as_percent_of_the_mean_size": 1.8, "mean_absolute_difference_in_changes_between_members_as_percent_of_their_mean_size": 30.4}, "HSE06 against r²SCAN+rVV10": {"on_each_member's_sign": {"agree": 4, "disagree": 0}, "on_each_pair's_order": {"agree": 5, "disagree": 0, "too_close_to_tell": 1}, "mean_difference": 0.225, "mean_absolute_difference_as_percent_of_the_mean_size": 1.6, "mean_absolute_difference_in_changes_between_members_as_percent_of_their_mean_size": 46.1}}}, {"quantity": "the polar phase's e33, in C/m²", "methods_and_checks": ["DFT, for one domain at 0 K, from structures that the learned potential PET-MAD proposed. Each functional has its own relaxations. Signs are for an axis along the polarisation, as counted from the fluorite structure. This quantity wasn't checked against measurements in HfO2 or ZrO2."], "members": [{"member": "n = 0 (Zr32O64)", "r²SCAN+rVV10": -1.66, "r²SCAN": -1.48, "PBEsol": -1.56, "LDA": -1.78, "HSE06": -1.41}, {"member": "n = 1 (Zr31BaO63)", "r²SCAN+rVV10": -1.62, "r²SCAN": -1.42, "PBEsol": -1.53, "LDA": -1.8, "HSE06": -1.35}, {"member": "n = 2 (Zr30Ba2O62)", "r²SCAN": -1.57, "PBEsol": -1.68, "LDA": -1.94, "HSE06": -1.6}, {"member": "n = 3 (Zr29Ba3O61)", "note": "In every method the polar cell lies 30 to 34% of the way from the pure phase to the tetragonal phase, so its piezoelectric constants can be far from an undistorted one's.", "r²SCAN": -1.04, "PBEsol": -0.96, "LDA": -0.99, "HSE06": -1.01}]}, {"quantity": "the polar phase's d33 with its plane clamped, in pm/V", "methods_and_checks": ["DFT, for one domain at 0 K, from structures that the learned potential PET-MAD proposed. Each functional has its own relaxations. Signs are for an axis along the polarisation, as counted from the fluorite structure. This quantity wasn't checked against measurements in HfO2 or ZrO2."], "members": [{"member": "n = 0 (Zr32O64)", "r²SCAN+rVV10": -4.43, "r²SCAN": -3.9, "PBEsol": -4.29, "LDA": -4.76, "HSE06": -3.56}, {"member": "n = 1 (Zr31BaO63)", "r²SCAN+rVV10": -4.62, "r²SCAN": -3.99, "PBEsol": -4.49, "LDA": -5.18, "HSE06": -3.66}, {"member": "n = 2 (Zr30Ba2O62)", "r²SCAN": -5.0, "PBEsol": -5.54, "LDA": -6.16, "HSE06": -5.08}, {"member": "n = 3 (Zr29Ba3O61)", "note": "In every method the polar cell lies 30 to 34% of the way from the pure phase to the tetragonal phase, so its piezoelectric constants can be far from an undistorted one's.", "r²SCAN": -2.83, "PBEsol": -2.54, "LDA": -2.16, "HSE06": -2.72}]}, {"quantity": "the tetragonal phase's mean static permittivity", "methods_and_checks": ["DFT, for one domain at 0 K, from structures that the learned potential PET-MAD proposed. Each functional has its own relaxations. Against measurements, the static permittivity of stress-free cells in r²SCAN+rVV10 had errors of −31 to +145% (8 values) in HfO2 and its alloys and −11 to +27% (6 values) in ZrO2 and its alloys."], "members": [{"member": "n = 0 (Zr32O64)", "r²SCAN+rVV10": 48.7, "r²SCAN": 56.8, "PBEsol": 51.5, "LDA": 40.2, "HSE06": 52.3}, {"member": "n = 1 (Zr31BaO63)", "note": "In HSE06 the tetragonal cell has distorted with the cell's own period, and only 33% of the Hf and Zr that could have eight bonds keep them. That can halve its permittivity. The other methods are in a less distorted form. In r²SCAN+rVV10 the tetragonal cell would deform if it were wholly free, so its permittivity is only that of a held cell. The other methods weren't tested for that. The tetragonal phase's ions don't respond linearly to fields of ±1 MV/cm in r²SCAN+rVV10, so its linear values may hold only for much smaller ones.", "PBEsol": 138.9, "LDA": 50.3, "HSE06": 34.3}, {"member": "n = 2 (Zr30Ba2O62)", "note": "In every method the tetragonal cell has distorted with the cell's own period, and only 44 to 62% of the Hf and Zr that could have eight bonds keep them. That can halve its permittivity.", "r²SCAN+rVV10": 38.5, "r²SCAN": 38.6, "PBEsol": 41.5, "LDA": 38.5, "HSE06": 36.8}, {"member": "n = 3 (Zr29Ba3O61)", "note": "In every method the tetragonal cell has distorted with the cell's own period, and only 28 to 33% of the Hf and Zr that could have eight bonds keep them. That can halve its permittivity.", "r²SCAN+rVV10": 30.1, "r²SCAN": 31.8, "HSE06": 30.3}]}, {"quantity": "the monoclinic phase's mean static permittivity", "methods_and_checks": ["DFT, for one domain at 0 K, from structures that the learned potential PET-MAD proposed. Each functional has its own relaxations. Against measurements, the static permittivity of stress-free cells in r²SCAN+rVV10 had errors of −31 to +145% (8 values) in HfO2 and its alloys and −11 to +27% (6 values) in ZrO2 and its alloys."], "members": [{"member": "n = 0 (Zr32O64)", "r²SCAN+rVV10": 19.8, "r²SCAN": 20.1, "PBEsol": 20.6, "LDA": 19.5, "HSE06": 19.2}, {"member": "n = 1 (Zr31BaO63)", "r²SCAN+rVV10": 20.1, "r²SCAN": 20.6, "PBEsol": 21.1, "LDA": 19.8, "HSE06": 19.8}, {"member": "n = 2 (Zr30Ba2O62)", "r²SCAN+rVV10": 20.4, "r²SCAN": 20.9, "PBEsol": 21.3, "LDA": 19.9, "HSE06": 20.3}, {"member": "n = 3 (Zr29Ba3O61)", "r²SCAN+rVV10": 20.5, "r²SCAN": 21.2, "PBEsol": 21.5, "LDA": 20.0, "HSE06": 20.7}], "agreement": {"margin": 0.2, "all methods": {"on_each_member's_sign": {"agree": 4, "disagree": 0}, "on_each_pair's_order": {"agree": 3, "disagree": 0, "too_close_to_tell": 3}}, "r²SCAN against r²SCAN+rVV10": {"on_each_member's_sign": {"agree": 4, "disagree": 0}, "on_each_pair's_order": {"agree": 5, "disagree": 0, "too_close_to_tell": 1}, "mean_difference": 0.5, "mean_absolute_difference_as_percent_of_the_mean_size": 2.5, "mean_absolute_difference_in_changes_between_members_as_percent_of_their_mean_size": 50.0}, "PBEsol against r²SCAN+rVV10": {"on_each_member's_sign": {"agree": 4, "disagree": 0}, "on_each_pair's_order": {"agree": 4, "disagree": 0, "too_close_to_tell": 2}, "mean_difference": 0.925, "mean_absolute_difference_as_percent_of_the_mean_size": 4.6, "mean_absolute_difference_in_changes_between_members_as_percent_of_their_mean_size": 29.2}, "LDA against r²SCAN+rVV10": {"on_each_member's_sign": {"agree": 4, "disagree": 0}, "on_each_pair's_order": {"agree": 3, "disagree": 0, "too_close_to_tell": 3}, "mean_difference": -0.4, "mean_absolute_difference_as_percent_of_the_mean_size": 2.0, "mean_absolute_difference_in_changes_between_members_as_percent_of_their_mean_size": 33.3}, "HSE06 against r²SCAN+rVV10": {"on_each_member's_sign": {"agree": 4, "disagree": 0}, "on_each_pair's_order": {"agree": 5, "disagree": 0, "too_close_to_tell": 1}, "mean_difference": -0.2, "mean_absolute_difference_as_percent_of_the_mean_size": 1.5, "mean_absolute_difference_in_changes_between_members_as_percent_of_their_mean_size": 108.3}}}]}